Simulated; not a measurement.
{"formula": "MnFe5Co6", "space_group": "Immm", "property": "magnetocrystalline anisotropy and orbital moments", "method": {"name": "r²SCAN with spin–orbit coupling, in the projected form, by second variation, summed by tetrahedra, without the spins' canting", "program": "dft", "known_error": "On 20 ferromagnetic metals in our tests, given their measured structures and orders, it had the measured easy direction for 16 and the anisotropy constant within a factor of two for 10, but another order can reverse its sign. r²SCAN has no unique form for spins that can tilt. On 60 random magnets with small cells, in the DFT code but with smearing, older PAW data and coarser k-meshes, the spin–orbit part in its multicollinear form, which we trust less, differed from the projected form's by a median of 21%, and had the other sign for 6."}, "notes": ["The anisotropy field is 2K/M, the magnetic hardness is √(K/μ₀M²), and the bound on the energy product is for a coercivity as large as that field.", "The anisotropy is for 0 K, and includes the dipolar energy. We haven't tested the orbital moments against measurements.", "An element's sites are numbered as they come in the structure.", "The remaining notes are on the crystal's structure and ground state.", "r²SCAN can give a metal moments that are too large, or that the real one lacks, and can choose the wrong order."], "values": {"anisotropy_constant_MJ_per_m3": 0.043, "anisotropy_energy_meV_per_magnetic_atom": 0.0031, "easy_axis": "c", "hard_axis": "a", "direction_is_clear_of_the_k_point_error": true, "anisotropy_field_T": 0.045, "magnetic_hardness_parameter": 0.1, "bound_on_the_energy_product_kJ_per_m3": 85, "spin_magnetisation_T": 2.43, "orbital_moments_μB": {"spins along c": {"Mn": 0.014, "Fe1": 0.049, "Fe2": 0.051, "Fe3": 0.051, "Co1": 0.06, "Co2": 0.066}, "spins along b": {"Mn": 0.014, "Fe1": 0.051, "Fe2": 0.051, "Fe3": 0.05, "Co1": 0.063, "Co2": 0.064}}}, "structure": {"cell": {"a": 4.023, "b": 5.69, "c": 12.062}, "sites": [["Mn", "2a", 0, 0, 0], ["Fe", "2d", 0.5, 0, 0.5], ["Fe", "4i", 0, 0, 0.3331], ["Fe", "4j", 0.5, 0, 0.1654], ["Co", "4h", 0, 0.2448, 0.5], ["Co", "8l", 0, 0.2526, 0.1685]], "relaxed_in": "r²SCAN", "starting_structure": "a calculated one from the Alexandria database"}, "ground_state": {"method": "r²SCAN", "program": "dft", "energy_above_hull_meV_per_atom": 0, "magnetic_order": "ferromagnetic"}, "notes_on_the_results": {"notes": ["Spin–orbit coupling is added to the collinear state by second variation. In r²SCAN the spin moments within atomic spheres are Mn 3.40, Fe1 3.08, Fe2 3.07, Fe3 3.09, Co1 1.88, Co2 1.91 μB. The magnetic atoms are taken to be those of Mn, Fe1, Fe2, Fe3, Co1 and Co2.", "The easiest direction is c. Spins along b cost 0.0031 meV per magnetic atom more, and along a, the hardest, 0.0042. The barrier between the first two is K = 0.043 MJ/m³, to within about 0.016 from the k-points and how they are summed.", "In meV per magnetic atom, the energy along b less that along c is made of +0.0028 from spin–orbit coupling in second variation with smearing, +0.0003 from removing the smearing and +0.0000 from the dipolar fields between the atoms (without a sample's shape). Half the change in each element's spin–orbit energy is Mn −0.0003, Fe +0.0028, Co +0.0003. That splits what two elements cause together equally between them, and would add up to the first part if second order were exact.", "Orbital moments are means over a site's atoms, projected on orthogonalised (Löwdin) atomic orbitals, in second variation, and positive where parallel to the atom's spin.", "The dipolar part is summed over the spin density of the run without spin–orbit coupling. It leaves out each atom's field on itself, taking an atom to be all the points that lie nearest to it.", "In its projected form, r²SCAN sees the spin density only along the direction that is being tested, so a tilt of the spins away from that direction has no exchange field. Symmetry lets the spins cant when they lie along some of these directions. The projected form leaves out the energy of that canting, which can exceed the whole anisotropy, and reverse its sign.", "The finest k-mesh has 1,944 points. The directions' energies are summed on it by tetrahedra, which have no smearing but converge more slowly with the k-mesh. The density, the spin and orbital moments and the elements' shares have a Gaussian smearing of 0.1 eV. The PAW data and the cutoff, of 561 eV, are the defaults of the DFT code."]}, "run_times": {"this_property": ["r²SCAN single point (12 atoms, 243 k-points, spin-polarised): 2.4 min on 8 vCPUs (Intel Xeon).", "NumPy and SciPy, dipolar sum over the spin density: 20 s on 8 vCPUs (Intel Xeon).", "r²SCAN single point with force-theorem magnetic anisotropy, continued from the converged state (12 atoms, 243 k-points, 1,944-point k-mesh for the non-self-consistent bands, spin-polarised): 5.4 min on 8 vCPUs (Intel Xeon).", "Together these used 65 vCPU-minutes."]}}